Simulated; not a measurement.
{"conductor": "Ru (hcp)", "space_group": "P6_3/mmc (194)", "shape": "a free-standing wire along [10-10]", "atoms_in_the_bare_cut's_repeat": "Ru20", "nominal_diameter_nm_at_r²SCAN's_lattice": 0.86, "series": ["The wires of Ru (hcp) along [10-10]", "Conductors' bare wires of about 0.8 nm in diameter"], "about": "The ballistic conductance counts the channels that are open along the current, with the atoms at rest. It's the most that this perfect periodic structure could pass, with ideal contacts, and isn't a resistivity: a real line conducts far less once it's longer than a mean free path, and roughness can scatter its surface's states most.", "method": "Plane-wave PAW DFT in VASP, in r²SCAN, PBEsol and RPBE, at 450 eV, with the datasets Ru_pv, about 11 Å of vacuum and no dipole correction. The structure is r²SCAN's, and in PBEsol and RPBE it's scaled evenly to that method's own bulk volume, without being relaxed again. The self-consistent run, which gives the work function, has a Gaussian smearing of 0.06 eV, and k-points that span 60 Å or more. In its fixed potential we took the bands and their slopes at 42 k-points in r²SCAN, on a mesh that is 3 times as fine near the Fermi level. Our own script then continued each level linearly across its cell of that mesh, found the chemical potential at 300 K, and averaged the number of open channels over the electrons' energies. The bulk's values are calculated likewise, along the same direction. The nominal diameter and cross-section are those of a cylinder that holds the conductor's atoms at the bulk's mean volume for an atom. The excess energy is at 0 K, over as much of the bulk crystal as its atoms make. 1 fΩ m² is 10⁻¹⁵ Ω m², and one quantum is 77.5 µS.", "structure_found_by": "Of the round cuts of about this diameter through the crystal, we took the one that breaks the fewest bonds for its girth, by a count of bonds and not by DFT. It keeps r²SCAN's bulk lattice along its axis, in the shortest repeat. PBEsol relaxed all its atoms, both as cut and from a shaken start with no symmetry. The shaken one ended no lower, to within 7 meV, so r²SCAN then relaxed the other. Longer repeats and other packings weren't searched, so it needn't be the lowest form, and a real wire might reconstruct or break up. r²SCAN's relaxation has 0.1 eV of smearing, and k-points that span 40 Å or more. With those it also tried a start with parallel moments and one with mixed signs. The cell is 0.314 eV lower with moments, so it was relaxed again with them, and the other methods start from those. Each method's final run also started from larger moments, whose state is taken, with no further relaxation, if it's over 3 meV lower. r²SCAN was also searched again with its final run's settings, from parallel and mixed moments, and the lowest settled state is taken if it's over 3 meV lower, in that method alone and with no further relaxation. Another magnetic order may be lower still.", "tests": "Our sums gave free electrons' exact conductance within 1% in one, two and three dimensions, but they can miscount at a node or a small gap, usually upwards, unless the mesh there is very fine. Several metals' bulk conductances are within about 1% of those that a second code, our DFT code, gave by another method, and CoSi's and CuAl2's within 3%. A finer mesh moved most tested bulks' by at most about 1%. In six wires, of Cu, Ru, Mo, NiAl, CoSi and NbAs, a cutoff of 600 eV, 5 Å more vacuum or denser k-points in the self-consistent run moved r²SCAN's conductance by at most 1.3%, its excess energy by 0.2% and its work function by 0.09 eV (2%). Two other settings matter more. ", "lab_check": "The conductance hasn't been checked against measurements. The work functions missed our check, on 24 clean faces of ten elements, in films of 1.5 nm or more, against Derry, Kern and Worth's recommended values (as arXiv:1902.07811 quotes them). On average r²SCAN's were 0.28 eV (5.9%) off, PBEsol's 0.20 eV (4.2%) and RPBE's 0.41 eV (8.7%), mostly too low, where our mark was 5%. Their changes between faces were 38 to 43% off, against a mark of 35%, though about 89% had the right sign.", "doubts": ["Some of these results are doubtful; see the notes after them."], "results": {"r²SCAN": {"ballistic_conductance_along": {"[10-10]": {"in_quanta_of_2e2_over_h": 4.75, "per_area_of_the_cross_section_per_fOhm_m2": 0.637, "the_bulk's_per_fOhm_m2": 1.41, "over_the_bulk's": 0.453, "quanta_with_the_chemical_potential_shifted_by_eV": {"-0.2": 6.01, "-0.1": 5.98, "+0.1": 5.22, "+0.2": 5.34}, "percent_in_the_up_spin": 57, "conductivity_over_the_bulk's_if_all_states_had_one_lifetime": 0.179}}, "density_of_states_at_the_chemical_potential_per_eV_and_atom_of_the_conductor": 0.816, "the_bulk's_density_of_states": 0.771, "work_function_eV": 4.27, "excess_energy_eV_per_atom": 1.361, "excess_energy_per_nominal_surface_J_m2": 3.45, "moments_in_the_atoms'_spheres_muB": {"least": -0.01, "most": 1.08, "sum": 7.38}}, "PBEsol": {"lengths_scaled_by": 0.9942, "ballistic_conductance_along": {"[10-10]": {"in_quanta_of_2e2_over_h": 6.36, "per_area_of_the_cross_section_per_fOhm_m2": 0.864, "the_bulk's_per_fOhm_m2": 1.42, "over_the_bulk's": 0.609, "quanta_with_the_chemical_potential_shifted_by_eV": {"-0.2": 5.84, "-0.1": 6.18, "+0.1": 6.84, "+0.2": 6.34}, "percent_in_the_up_spin": 53, "conductivity_over_the_bulk's_if_all_states_had_one_lifetime": 0.185}}, "density_of_states_at_the_chemical_potential_per_eV_and_atom_of_the_conductor": 1.61, "the_bulk's_density_of_states": 0.777, "work_function_eV": 4.4, "excess_energy_eV_per_atom": 1.461, "excess_energy_per_nominal_surface_J_m2": 3.75, "moments_in_the_atoms'_spheres_muB": {"least": 0.02, "most": 0.35, "sum": 2.6}}, "RPBE": {"lengths_scaled_by": 1.0099, "ballistic_conductance_along": {"[10-10]": {"in_quanta_of_2e2_over_h": 6.03, "per_area_of_the_cross_section_per_fOhm_m2": 0.793, "the_bulk's_per_fOhm_m2": 1.38, "over_the_bulk's": 0.574, "quanta_with_the_chemical_potential_shifted_by_eV": {"-0.2": 6.07, "-0.1": 6.31, "+0.1": 6.68, "+0.2": 6.1}, "percent_in_the_up_spin": 53, "conductivity_over_the_bulk's_if_all_states_had_one_lifetime": 0.17}}, "density_of_states_at_the_chemical_potential_per_eV_and_atom_of_the_conductor": 1.64, "the_bulk's_density_of_states": 0.845, "work_function_eV": 4.15, "excess_energy_eV_per_atom": 1.194, "excess_energy_per_nominal_surface_J_m2": 2.97, "moments_in_the_atoms'_spheres_muB": {"least": 0.03, "most": 0.57, "sum": 3.84}}, "PBEsol+SOC": {"no_result": "It's magnetic in PBEsol, and we added spin–orbit coupling only where there are no moments."}}, "agreement_on_the_conductance_per_area": {"[10-10]": {"range_across_methods_as_percent_of_their_mean": 30, "it_is": "below the bulk's in every method"}}, "inside_the_wire": {"about": "In r²SCAN. The shares of the conductance along [10-10] weigh each state by its projections on the atoms' spheres, which favour d orbitals.", "a_bond_joins_atoms_of_the_ideal_cut_within_A": 3.17, "percent_of_the_bulk's_bonds_lost": 30, "mean_change_in_a_bond's_length_percent": -2.2, "widest_distance_across_between_nuclei_A": 7.2, "percent_of_atoms_that_lost_a_bond": 80, "percent_of_the_conductance_on_those": 84}, "structure_in_r²SCAN": {"repeat_A": [[4.6915, 0.0, 0.0]], "currents'_directions": {"[10-10]": [1.0, 0.0, 0.0]}, "atoms_A": [["Ru", 1.55, 3.979, 7.003], ["Ru", 3.142, 3.979, 9.105], ["Ru", 0.796, 5.321, 9.105], ["Ru", 3.896, 5.321, 7.003], ["Ru", 3.896, 2.592, 6.982], ["Ru", 0.796, 2.592, 9.126], ["Ru", 3.141, 6.708, 9.126], ["Ru", 1.55, 6.708, 6.982], ["Ru", 1.549, 1.426, 7.051], ["Ru", 3.143, 1.426, 9.057], ["Ru", 1.594, 3.901, 11.143], ["Ru", 3.098, 3.901, 4.966], ["Ru", 0.752, 5.399, 4.966], ["Ru", 3.94, 5.399, 11.143], ["Ru", 3.987, 2.844, 11.177], ["Ru", 0.704, 2.845, 4.931], ["Ru", 0.797, 7.874, 9.057], ["Ru", 3.895, 7.874, 7.051], ["Ru", 3.05, 6.456, 4.931], ["Ru", 1.642, 6.455, 11.177]], "their_moments_muB": [0.03, 0.03, 0.03, 0.03, 0.04, 0.04, 0.04, 0.04, 1.08, 1.08, 0.01, 0.01, 0.01, 0.01, 0.71, 0.71, 1.08, 1.08, 0.71, 0.71]}, "notes_on_the_results": {"doubts": ["It has moments in r²SCAN, unlike the bulk in these runs. r²SCAN tends to overestimate a metal's moments, so they may be too large or spurious.", "The methods differ by over half on the largest moment, which is part of their spread.", "In r²SCAN a start from larger moments didn't settle or gave no result."]}, "run_times": ["r²SCAN relaxation of a bulk crystal, in VASP, 2 runs (2 atoms): 24 to 67 s each on 16 vCPUs (AMD EPYC).", "r²SCAN bands of a bulk crystal, in VASP (2 atoms): 178 s on 16 vCPUs (AMD EPYC).", "PBEsol relaxation of a bulk crystal, in VASP, 2 runs (2 atoms): 9 to 29 s each on 16 vCPUs (AMD EPYC).", "PBEsol bands of a bulk crystal, in VASP (2 atoms): 74 s on 16 vCPUs (AMD EPYC).", "RPBE relaxation of a bulk crystal, in VASP, 2 runs (2 atoms): 18 to 44 s each on 16 vCPUs (AMD EPYC, Intel Xeon).", "RPBE bands of a bulk crystal, in VASP (2 atoms): 67 s on 16 vCPUs (AMD EPYC).", "PBEsol bands with spin–orbit coupling of a bulk crystal, in VASP (2 atoms): 340 s on 16 vCPUs (AMD EPYC).", "PBEsol relaxation of a wire, in VASP, 2 runs (20 atoms): 427 to 443 s each on 32 vCPUs (AMD EPYC).", "r²SCAN relaxation of a wire, in VASP, 2 runs (20 atoms): 555 to 2,526 s each on 32 vCPUs (AMD EPYC).", "r²SCAN single point of a wire, in VASP, 5 runs (20 atoms): 912 to 13,710 s each on 32 vCPUs (AMD EPYC).", "r²SCAN bands of a wire, in VASP (20 atoms): 2,905 s on 32 vCPUs (Intel Xeon).", "r²SCAN single point of a bulk crystal, in VASP (2 atoms): 167 s on 16 vCPUs (AMD EPYC).", "PBEsol bands of a wire, in VASP (20 atoms): 1,975 s on 32 vCPUs (Intel Xeon).", "PBEsol single point of a wire, in VASP (20 atoms): 303 s on 32 vCPUs (Intel Xeon).", "PBEsol single point of a bulk crystal, in VASP (2 atoms): 49 s on 16 vCPUs (AMD EPYC).", "RPBE bands of a wire, in VASP (20 atoms): 1,507 s on 32 vCPUs (AMD EPYC).", "RPBE single point of a wire, in VASP (20 atoms): 248 s on 32 vCPUs (AMD EPYC).", "RPBE single point of a bulk crystal, in VASP (2 atoms): 57 s on 16 vCPUs (Intel Xeon)."]}